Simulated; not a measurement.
{"formula": "CsCl3", "space_group": "Pnma", "property": "orbital make-up of the electronic states", "method": {"name": "r²SCAN+rVV10, with Löwdin's projections of the states", "program": "our DFT code", "known_error": "In our tests on 61 crystals, our DFT code and VASP agreed within 0.05 eV on a centre and 1 point on a share nine times in ten, but another choice of orbitals often changes a share by 10 to 60% of itself, and typically moves a centre by 0.1 eV, or by 0.3 for an early metal's d and 0.7 for a metal's p."}, "notes": ["Our DFT code projects the states on free atoms' orbitals, made orthogonal by Löwdin's method, and our own script averages over energy, so counts and shares are approximate.", "A shell's centre is the mean energy of the middle 80% of its filled states, over all its element's atoms, and its marks are the means around their 10% and 90% points. Its count includes its share of the bonds, so a formally empty shell has one too.", "Energies are from the valence-band top, and states are counted down to −17 eV. A shell may have gaps between its marks, so its centre is a mean and needn't be a level. Weight in a distant band can pull a mark far out, and the centre too.", "The shares of the highest filled and the lowest empty state are means over any states that are degenerate with them. Those within 0.3 eV can differ, since a flatter band nearby can outweigh that state.", "The rest of the states lies in shells that aren't named, such as most elements' outer s, or in no orbital, as between the atoms. Most metals' empty p shells aren't projected on, so their neighbours' counts and shares take in part of that weight.", "The empty d shell of Cs isn't projected on, so the other atoms' shares take in part of that weight.", "These states are calculated without spin–orbit coupling, which would split Cs 5p.", "The remaining notes are on the crystal's structure and ground state.", "DFT overbinds the Cl₃⁻ ion. In our test of the free ion, Cl⁻ and Cl₂ bind by 1.07 eV in CCSD(T), but by 1.50 in r²SCAN and 1.29 in HSE06. So a crystal that holds it can seem more stable than it is, by about that difference for each ion. In our tests on three salts of Br₃⁻ and I₃⁻, which are measured from the solid halogens, r²SCAN and HSE06 differed by under 0.1 eV, against 0.6 to 0.7 for those of F₃⁻.", "The gap of a halide in r²SCAN+rVV10 is typically 25 to 35% too narrow, by our tests."], "structure": {"cell": {"a": 8.947, "b": 6.252, "c": 9.337}, "sites": [["Cs", "4c", 0.1939, 0.25, 0.0502], ["Cl", "4c", 0.1122, 0.25, 0.5742], ["Cl", "4c", 0.3092, 0.25, 0.3949], ["Cl", "4c", 0.4417, 0.25, 0.7557]], "relaxed_in": "r²SCAN+rVV10", "starting_structure": "a calculated one, made by putting other elements into a structure from the Materials Project or the Crystallography Open Database and relaxing it with the learned potential PET-OMat"}, "values": {"filled_shells": {"Cs 5p": {"electrons_per_atom": 6.0, "centre_eV": -6.07, "lower_mark_eV": -6.2, "upper_mark_eV": -5.5}, "Cl 3p": {"electrons_per_atom": 5.3, "centre_eV": -1.7, "lower_mark_eV": -4.6, "upper_mark_eV": -0.3}}, "shares_within_0.3_eV_of_the_valence_band_top_percent": {"Cl 3p": 99, "the rest": 1}, "shares_within_0.3_eV_of_the_conduction_band_bottom_percent": {"Cl 3p": 93, "the rest": 7}, "shares_of_the_highest_filled_state_percent": {"Cl 3p": 98, "the rest": 2}, "shares_of_the_lowest_empty_state_percent": {"Cl 3p": 90, "the rest": 10}}, "ground_state": {"method": "r²SCAN+rVV10", "program": "our DFT code", "energy_above_hull_meV_per_atom": 0, "magnetic_order": "none"}, "notes_on_the_results": {"notes": ["The highest energy at which Cs 5p holds most of the states is −5.90 eV, and the next band begins 0.85 eV above that."]}, "run_times": {"this_property": ["Our DFT code, r²SCAN+rVV10 single point with density of states (16 atoms, 36 k-points, 378-point k-mesh for the density of states): 50 s on 16 vCPUs (Intel Xeon)."]}}